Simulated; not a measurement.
{"formula": "K4CdZnGe2", "space_group": "C2/m", "property": "Bader charges", "method": {"name": "r²SCAN, with Bader's analysis of the density", "program": "our DFT code", "known_error": "In our tests on over 100 crystals, our DFT code's and VASP's mean charges of an element differed by 0.01 e in the median, and by about 0.3 e at most, in perchlorates, where our DFT code's match a calculation with all the electrons."}, "notes": ["A Bader charge is not an oxidation state: in a salt it's usually smaller, and in an alloy it also counts how the atoms share the space.", "Our own script averages the atoms' charges, and gives any maximum of the density on a bond between two like atoms of a non-metal or metalloid to those atoms."], "caution": "The crystal's structure or ground state is in some doubt; see the notes after the results.", "structure": {"cell": {"a": 7.998, "b": 10.484, "c": 6.16, "beta": 91.17}, "sites": [["K", "8j", 0.1403, 0.3301, 0.7487], ["Cd", "2a", 0, 0, 0], ["Zn", "2c", 0, 0, 0.5], ["Ge", "4i", 0.2463, 0, 0.734]], "relaxed_in": "r²SCAN", "starting_structure": "a calculated one from the Open Quantum Materials Database"}, "values": {"mean_charges_e": {"K": 0.73, "Cd": -0.25, "Zn": -0.2, "Ge": -1.23}, "mean_basin_volumes_Å3": {"K": 25.0, "Cd": 36.3, "Zn": 29.9, "Ge": 46.1}}, "ground_state": {"method": "r²SCAN", "program": "our DFT code", "energy_above_hull_meV_per_atom": 2, "magnetic_order": "none"}, "notes_on_the_results": {"notes": ["The remaining notes are on the crystal's structure and ground state.", "In r²SCAN, a gap as narrow as this crystal's is often half the real one, or less."]}, "run_times": {"this_property": ["Our DFT code, r²SCAN single point with Bader charges (8 atoms, 144 k-points): 31 s on 4 vCPUs (Intel Xeon)."]}}